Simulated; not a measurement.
{"formula": "Y2Ag3", "space_group": "Fdd2", "property": "electric field gradients and quadrupole couplings", "method": {"name": "r²SCAN", "program": "dft", "known_error": "In our tests on 74 crystals, 83 quadrupole couplings of various elements lay typically 10% from the measured ones, and within 25% four times in five, though small ones can be far off."}, "notes": ["The gradients are for atoms at rest. Vzz is the tensor's principal value of largest size. A site's number counts its element's sites in the structure's order."], "caution": "Some of these results are doubtful; see the notes after them.", "structure": {"cell": {"a": 10.081, "b": 15.473, "c": 5.881}, "sites": [["Y", "16b", 0.0771, 0.1979, 0], ["Ag", "8a", 0, 0, 0.1601], ["Ag", "16b", 0.0679, 0.1203, 0.5071]], "relaxed_in": "r²SCAN", "starting_structure": "a calculated one from the Alexandria database"}, "values": {"sites": {"Y": {"Vzz_1e21_V_per_m2": -2.93, "asymmetry": 0.32}, "Ag1": {"Vzz_1e21_V_per_m2": 2.22, "asymmetry": 0.33, "Vzz_axis": "along c"}, "Ag2": {"Vzz_1e21_V_per_m2": -4.37, "asymmetry": 0.67, "Vzz_axis": "at 54° to its shortest bond (to Ag)"}}}, "ground_state": {"method": "r²SCAN", "program": "dft", "energy_above_hull_meV_per_atom": 89, "magnetic_order": "none"}, "notes_on_the_results": {"notes": ["By Löwdin's projections, Ag1's d orbitals hold 9.78 electrons, and dxy + dx²−y² − (dxz + dyz)/2 − dz² is 0.00, with z along the axis of Vzz; Ag2's d orbitals hold 9.77 electrons, and dxy + dx²−y² − (dxz + dyz)/2 − dz² is −0.02, with z along the axis of Vzz. These counts move charge from anions to cations, so they compare only between sites with like neighbours, and to about 0.03 electron. A positive imbalance makes Vzz more positive, but uneven p orbitals, which aren't counted, often outweigh it.", "At Y, a coarser mesh of k-points may change the gradient by up to a quarter, or by 0.04 × 10²¹ V/m² where it is small.", "The remaining notes are on the crystal's structure and ground state.", "Another structure of this formula, one from Alexandria in space group I4/mmm, lies 71 meV per atom below the crystal."]}, "run_times": {"this_property": ["r²SCAN single point with electric field gradients, 2 runs (10 atoms): 13 s (1,008 k-points) and 63 s (1,728 k-points) on 16 vCPUs.", "r²SCAN single point (10 atoms, 448 k-points): 2.3 min on 4 vCPUs (Intel Xeon).", "Together these used 30 vCPU-minutes."]}}